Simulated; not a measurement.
{"formula": "Bi2Mo3O12", "space_group": "P2_1/c", "property": "infrared spectrum", "method": {"name": "r²SCAN, from the harmonic vibrations at Γ and the Born charges", "program": "dft", "known_error": "In our tests of r²SCAN on 200 measured infrared and Raman lines of 41 crystals, half of the frequencies were within 1.6% and nine in ten within 7%, soft ones worst, but no intensity was compared with a measurement."}, "notes": ["By symmetry, the optical modes are 51Ag + 51Bg, seen in Raman spectra alone; and 50Au + 49Bu, seen in infrared spectra alone.", "Only a few kinds of bond are examined in naming a mode's motion, so it may also stretch others.", "The lines are at their harmonic, transverse frequencies. Stability away from Γ wasn't calculated. Intensities are areas, averaged over directions and for a mole of the formula as it's written. A relative one has the largest as 100, and is null where symmetry forbids the line. Brackets give the direction of the field that is absorbed. Only the main shares of the kinetic energy are given.", "The values leave out spin–orbit coupling.", "The remaining notes are on the crystal's structure and ground state.", "With spin–orbit coupling a gap in r²SCAN is usually too narrow, so it needn't be nearer the real one than the gap without."], "caution": "Some of these results are doubtful; see the notes after them.", "values": {"infrared_active_lines": 99, "strongest_line_cm-1": 544, "its_intensity_km_per_mol": 3407, "total_intensity_km_per_mol": 20455, "highest_polar_longitudinal_frequency_cm-1": 981, "lines": [{"frequency_cm-1": 38, "symmetry": "Bg", "relative_intensity": null, "raman_active": true, "kinetic_energy": "Bi 66%, Mo 20%"}, {"frequency_cm-1": 39, "symmetry": "Au (∥ b)", "relative_intensity": 0, "raman_active": false, "kinetic_energy": "Bi 58%, Mo 24%, O 18%"}, {"frequency_cm-1": 41, "symmetry": "Ag", "relative_intensity": null, "raman_active": true, "kinetic_energy": "Bi 74%, Mo 16%"}, {"frequency_cm-1": 49, "symmetry": "Au (∥ b)", "relative_intensity": 0, "raman_active": false, "kinetic_energy": "Bi 52%, Mo 32%, O 15%"}, {"frequency_cm-1": 50, "symmetry": "Ag", "relative_intensity": null, "raman_active": true, "kinetic_energy": "Bi 74%"}, {"frequency_cm-1": 50, "symmetry": "Bg", "relative_intensity": null, "raman_active": true, "kinetic_energy": "Bi 36%, Mo 33%, O 31%"}, {"frequency_cm-1": 51, "symmetry": "Bu (⊥ b)", "relative_intensity": 0, "raman_active": false, "kinetic_energy": "Bi 53%, Mo 27%, O 21%"}, {"frequency_cm-1": 54, "symmetry": "Ag", "relative_intensity": null, "raman_active": true, "kinetic_energy": "Mo 43%, O 30%, Bi 26%", "motion": "shifts MoO₄ groups"}, {"frequency_cm-1": 59, "symmetry": "Ag", "relative_intensity": null, "raman_active": true, "kinetic_energy": "Bi 47%, Mo 31%, O 22%"}, {"frequency_cm-1": 60, "symmetry": "Bu (⊥ b)", "relative_intensity": 0, "raman_active": false, "kinetic_energy": "Bi 71%, Mo 16%"}, {"frequency_cm-1": 60, "symmetry": "Bg", "relative_intensity": null, "raman_active": true, "kinetic_energy": "Bi 76%"}, {"frequency_cm-1": 63, "symmetry": "Au (∥ b)", "relative_intensity": 0, "raman_active": false, "kinetic_energy": "Bi 83%"}, {"frequency_cm-1": 66, "symmetry": "Bu (⊥ b)", "relative_intensity": 0, "raman_active": false, "kinetic_energy": "Bi 66%, Mo 22%"}, {"frequency_cm-1": 70, "symmetry": "Au (∥ b)", "relative_intensity": 0, "raman_active": false, "kinetic_energy": "Mo 45%, Bi 31%, O 24%", "motion": "shifts MoO₄ groups"}, {"frequency_cm-1": 71, "symmetry": "Bg", "relative_intensity": null, "raman_active": true, "kinetic_energy": "Mo 47%, Bi 30%, O 23%", "motion": "shifts MoO₄ groups"}, {"frequency_cm-1": 72, "symmetry": "Au (∥ b)", "relative_intensity": 0, "raman_active": false, "kinetic_energy": "Mo 54%, O 27%, Bi 19%", "motion": "shifts MoO₄ groups"}, {"frequency_cm-1": 74, "symmetry": "Bg", "relative_intensity": null, "raman_active": true, "kinetic_energy": "Bi 76%"}, {"frequency_cm-1": 75, "symmetry": "Ag", "relative_intensity": null, "raman_active": true, "kinetic_energy": "Bi 41%, Mo 39%, O 20%"}, {"frequency_cm-1": 77, "symmetry": "Ag", "relative_intensity": null, "raman_active": true, "kinetic_energy": "Bi 66%, Mo 23%"}, {"frequency_cm-1": 78, "symmetry": "Bg", "relative_intensity": null, "raman_active": true, "kinetic_energy": "Bi 55%, Mo 26%, O 19%"}, {"frequency_cm-1": 81, "symmetry": "Bu (⊥ b)", "relative_intensity": 3, "raman_active": false, "kinetic_energy": "Mo 43%, Bi 34%, O 23%", "motion": "shifts MoO₄ groups"}, {"frequency_cm-1": 85, "symmetry": "Bu (⊥ b)", "relative_intensity": 3, "raman_active": false, "kinetic_energy": "Mo 40%, Bi 33%, O 27%", "motion": "shifts MoO₄ groups"}, {"frequency_cm-1": 85, "symmetry": "Au (∥ b)", "relative_intensity": 0, "raman_active": false, "kinetic_energy": "Bi 52%, Mo 27%, O 21%"}, {"frequency_cm-1": 86, "symmetry": "Ag", "relative_intensity": null, "raman_active": true, "kinetic_energy": "Mo 47%, Bi 29%, O 25%", "motion": "shifts MoO₄ groups"}, {"frequency_cm-1": 86, "symmetry": "Bg", "relative_intensity": null, "raman_active": true, "kinetic_energy": "Mo 49%, O 30%, Bi 21%", "motion": "shifts MoO₄ groups"}, {"frequency_cm-1": 89, "symmetry": "Ag", "relative_intensity": null, "raman_active": true, "kinetic_energy": "Bi 60%, Mo 21%, O 19%"}, {"frequency_cm-1": 90, "symmetry": "Au (∥ b)", "relative_intensity": 0, "raman_active": false, "kinetic_energy": "Mo 46%, Bi 27%, O 27%", "motion": "shifts MoO₄ groups"}, {"frequency_cm-1": 93, "symmetry": "Bu (⊥ b)", "relative_intensity": 14, "raman_active": false, "kinetic_energy": "Bi 35%, Mo 34%, O 31%", "motion": "shifts MoO₄ groups"}, {"frequency_cm-1": 96, "symmetry": "Bu (⊥ b)", "relative_intensity": 2, "raman_active": false, "kinetic_energy": "Mo 37%, O 32%, Bi 31%"}, {"frequency_cm-1": 96, "symmetry": "Au (∥ b)", "relative_intensity": 6, "raman_active": false, "kinetic_energy": "Bi 44%, Mo 30%, O 27%"}, {"frequency_cm-1": 96, "symmetry": "Ag", "relative_intensity": null, "raman_active": true, "kinetic_energy": "Bi 36%, Mo 34%, O 29%"}, {"frequency_cm-1": 102, "symmetry": "Bu (⊥ b)", "relative_intensity": 4, "raman_active": false, "kinetic_energy": "Mo 40%, O 31%, Bi 29%", "motion": "shifts MoO₄ groups"}, {"frequency_cm-1": 103, "symmetry": "Ag", "relative_intensity": null, "raman_active": true, "kinetic_energy": "Mo 44%, O 41%, Bi 15%", "motion": "shifts MoO₄ groups"}, {"frequency_cm-1": 104, "symmetry": "Bg", "relative_intensity": null, "raman_active": true, "kinetic_energy": "Mo 34%, Bi 34%, O 32%"}, {"frequency_cm-1": 104, "symmetry": "Au (∥ b)", "relative_intensity": 0, "raman_active": false, "kinetic_energy": "Bi 53%, O 24%, Mo 23%"}, {"frequency_cm-1": 106, "symmetry": "Bg", "relative_intensity": null, "raman_active": true, "kinetic_energy": "Bi 48%, O 29%, Mo 22%"}, {"frequency_cm-1": 113, "symmetry": "Bg", "relative_intensity": null, "raman_active": true, "kinetic_energy": "Bi 43%, O 30%, Mo 27%"}, {"frequency_cm-1": 115, "symmetry": "Bu (⊥ b)", "relative_intensity": 1, "raman_active": false, "kinetic_energy": "Bi 47%, Mo 30%, O 24%"}, {"frequency_cm-1": 116, "symmetry": "Au (∥ b)", "relative_intensity": 4, "raman_active": false, "kinetic_energy": "O 39%, Bi 35%, Mo 26%"}, {"frequency_cm-1": 120, "symmetry": "Ag", "relative_intensity": null, "raman_active": true, "kinetic_energy": "Bi 62%, O 24%"}, {"frequency_cm-1": 127, "symmetry": "Au (∥ b)", "relative_intensity": 0, "raman_active": false, "kinetic_energy": "O 73%, Mo 18%", "motion": "turns MoO₄ groups"}, {"frequency_cm-1": 132, "symmetry": "Bg", "relative_intensity": null, "raman_active": true, "kinetic_energy": "O 48%, Mo 34%, Bi 18%"}, {"frequency_cm-1": 135, "symmetry": "Bu (⊥ b)", "relative_intensity": 6, "raman_active": false, "kinetic_energy": "O 52%, Bi 27%, Mo 21%"}, {"frequency_cm-1": 138, "symmetry": "Ag", "relative_intensity": null, "raman_active": true, "kinetic_energy": "O 73%, Mo 20%"}, {"frequency_cm-1": 140, "symmetry": "Ag", "relative_intensity": null, "raman_active": true, "kinetic_energy": "O 61%, Mo 27%"}, {"frequency_cm-1": 140, "symmetry": "Bg", "relative_intensity": null, "raman_active": true, "kinetic_energy": "O 54%, Mo 43%", "motion": "shifts MoO₄ groups"}, {"frequency_cm-1": 142, "symmetry": "Bu (⊥ b)", "relative_intensity": 1, "raman_active": false, "kinetic_energy": "O 50%, Mo 33%, Bi 18%"}, {"frequency_cm-1": 146, "symmetry": "Au (∥ b)", "relative_intensity": 0, "raman_active": false, "kinetic_energy": "O 45%, Mo 31%, Bi 24%"}, {"frequency_cm-1": 148, "symmetry": "Ag", "relative_intensity": null, "raman_active": true, "kinetic_energy": "O 70%, Mo 21%"}, {"frequency_cm-1": 149, "symmetry": "Bg", "relative_intensity": null, "raman_active": true, "kinetic_energy": "O 55%, Bi 31%"}, {"frequency_cm-1": 150, "symmetry": "Bu (⊥ b)", "relative_intensity": 9, "raman_active": false, "kinetic_energy": "O 67%, Bi 22%"}, {"frequency_cm-1": 157, "symmetry": "Bg", "relative_intensity": null, "raman_active": true, "kinetic_energy": "Mo 49%, O 40%", "motion": "shifts MoO₄ groups"}, {"frequency_cm-1": 158, "symmetry": "Bu (⊥ b)", "relative_intensity": 12, "raman_active": false, "kinetic_energy": "O 73%, Mo 20%", "motion": "turns MoO₄ groups"}, {"frequency_cm-1": 159, "symmetry": "Au (∥ b)", "relative_intensity": 0, "raman_active": false, "kinetic_energy": "O 73%, Mo 18%"}, {"frequency_cm-1": 161, "symmetry": "Bg", "relative_intensity": null, "raman_active": true, "kinetic_energy": "O 68%, Mo 23%"}, {"frequency_cm-1": 162, "symmetry": "Ag", "relative_intensity": null, "raman_active": true, "kinetic_energy": "O 68%, Mo 24%"}, {"frequency_cm-1": 163, "symmetry": "Au (∥ b)", "relative_intensity": 0, "raman_active": false, "kinetic_energy": "O 52%, Mo 34%", "motion": "shifts MoO₄ groups"}, {"frequency_cm-1": 169, "symmetry": "Ag", "relative_intensity": null, "raman_active": true, "kinetic_energy": "O 53%, Mo 44%", "motion": "shifts MoO₄ groups"}, {"frequency_cm-1": 172, "symmetry": "Au (∥ b)", "relative_intensity": 1, "raman_active": false, "kinetic_energy": "O 64%, Mo 25%"}, {"frequency_cm-1": 172, "symmetry": "Ag", "relative_intensity": null, "raman_active": true, "kinetic_energy": "O 72%, Mo 22%"}, {"frequency_cm-1": 174, "symmetry": "Bu (⊥ b)", "relative_intensity": 0, "raman_active": false, "kinetic_energy": "O 91%", "motion": "turns MoO₄ groups"}, {"frequency_cm-1": 176, "symmetry": "Au (∥ b)", "relative_intensity": 0, "raman_active": false, "kinetic_energy": "O 82%, Mo 18%", "motion": "turns MoO₄ groups"}, {"frequency_cm-1": 177, "symmetry": "Bg", "relative_intensity": null, "raman_active": true, "kinetic_energy": "O 66%, Mo 26%"}, {"frequency_cm-1": 178, "symmetry": "Bu (⊥ b)", "relative_intensity": 2, "raman_active": false, "kinetic_energy": "O 70%, Mo 22%"}, {"frequency_cm-1": 185, "symmetry": "Au (∥ b)", "relative_intensity": 0, "raman_active": false, "kinetic_energy": "O 74%, Mo 23%", "motion": "turns MoO₄ groups"}, {"frequency_cm-1": 186, "symmetry": "Bg", "relative_intensity": null, "raman_active": true, "kinetic_energy": "O 91%", "motion": "turns MoO₄ groups"}, {"frequency_cm-1": 187, "symmetry": "Ag", "relative_intensity": null, "raman_active": true, "kinetic_energy": "O 87%", "motion": "turns MoO₄ groups"}, {"frequency_cm-1": 188, "symmetry": "Bu (⊥ b)", "relative_intensity": 0, "raman_active": false, "kinetic_energy": "O 76%, Mo 22%"}, {"frequency_cm-1": 191, "symmetry": "Bg", "relative_intensity": null, "raman_active": true, "kinetic_energy": "O 82%", "motion": "turns MoO₄ groups"}, {"frequency_cm-1": 193, "symmetry": "Au (∥ b)", "relative_intensity": 0, "raman_active": false, "kinetic_energy": "O 90%", "motion": "turns MoO₄ groups"}, {"frequency_cm-1": 193, "symmetry": "Bu (⊥ b)", "relative_intensity": 2, "raman_active": false, "kinetic_energy": "O 85%", "motion": "turns MoO₄ groups"}, {"frequency_cm-1": 196, "symmetry": "Ag", "relative_intensity": null, "raman_active": true, "kinetic_energy": "O 89%", "motion": "turns MoO₄ groups"}, {"frequency_cm-1": 197, "symmetry": "Bg", "relative_intensity": null, "raman_active": true, "kinetic_energy": "O 87%", "motion": "turns MoO₄ groups"}, {"frequency_cm-1": 199, "symmetry": "Bu (⊥ b)", "relative_intensity": 0, "raman_active": false, "kinetic_energy": "O 77%, Mo 21%"}, {"frequency_cm-1": 199, "symmetry": "Ag", "relative_intensity": null, "raman_active": true, "kinetic_energy": "O 79%, Mo 19%", "motion": "turns MoO₄ groups"}, {"frequency_cm-1": 202, "symmetry": "Bg", "relative_intensity": null, "raman_active": true, "kinetic_energy": "O 71%, Mo 25%"}, {"frequency_cm-1": 208, "symmetry": "Bu (⊥ b)", "relative_intensity": 0, "raman_active": false, "kinetic_energy": "O 81%, Mo 17%", "motion": "turns MoO₄ groups"}, {"frequency_cm-1": 212, "symmetry": "Bg", "relative_intensity": null, "raman_active": true, "kinetic_energy": "O 80%, Mo 20%", "motion": "turns MoO₄ groups"}, {"frequency_cm-1": 214, "symmetry": "Au (∥ b)", "relative_intensity": 0, "raman_active": false, "kinetic_energy": "O 88%", "motion": "turns MoO₄ groups"}, {"frequency_cm-1": 217, "symmetry": "Au (∥ b)", "relative_intensity": 0, "raman_active": false, "kinetic_energy": "O 89%", "motion": "turns MoO₄ groups"}, {"frequency_cm-1": 223, "symmetry": "Ag", "relative_intensity": null, "raman_active": true, "kinetic_energy": "O 84%", "motion": "turns MoO₄ groups"}, {"frequency_cm-1": 234, "symmetry": "Ag", "relative_intensity": null, "raman_active": true, "kinetic_energy": "O 90%", "motion": "turns MoO₄ groups"}, {"frequency_cm-1": 235, "symmetry": "Bu (⊥ b)", "relative_intensity": 1, "raman_active": false, "kinetic_energy": "O 84%, Mo 15%"}, {"frequency_cm-1": 236, "symmetry": "Bg", "relative_intensity": null, "raman_active": true, "kinetic_energy": "O 85%"}, {"frequency_cm-1": 240, "symmetry": "Au (∥ b)", "relative_intensity": 0, "raman_active": false, "kinetic_energy": "O 84%", "motion": "bends MoO₄ groups"}, {"frequency_cm-1": 258, "symmetry": "Bu (⊥ b)", "relative_intensity": 0, "raman_active": false, "kinetic_energy": "O 87%", "motion": "bends MoO₄ groups"}, {"frequency_cm-1": 261, "symmetry": "Ag", "relative_intensity": null, "raman_active": true, "kinetic_energy": "O 87%", "motion": "bends MoO₄ groups"}, {"frequency_cm-1": 262, "symmetry": "Au (∥ b)", "relative_intensity": 0, "raman_active": false, "kinetic_energy": "O 87%", "motion": "turns MoO₄ groups"}, {"frequency_cm-1": 263, "symmetry": "Bg", "relative_intensity": null, "raman_active": true, "kinetic_energy": "O 86%", "motion": "bends MoO₄ groups"}, {"frequency_cm-1": 274, "symmetry": "Bu (⊥ b)", "relative_intensity": 2, "raman_active": false, "kinetic_energy": "O 74%, Mo 25%", "motion": "bends MoO₄ groups"}, {"frequency_cm-1": 281, "symmetry": "Ag", "relative_intensity": null, "raman_active": true, "kinetic_energy": "O 83%, Mo 16%"}, {"frequency_cm-1": 282, "symmetry": "Bg", "relative_intensity": null, "raman_active": true, "kinetic_energy": "O 86%"}, {"frequency_cm-1": 282, "symmetry": "Au (∥ b)", "relative_intensity": 0, "raman_active": false, "kinetic_energy": "O 80%, Mo 18%", "motion": "bends MoO₄ groups"}, {"frequency_cm-1": 284, "symmetry": "Bu (⊥ b)", "relative_intensity": 1, "raman_active": false, "kinetic_energy": "O 85%", "motion": "bends MoO₄ groups"}, {"frequency_cm-1": 289, "symmetry": "Ag", "relative_intensity": null, "raman_active": true, "kinetic_energy": "O 90%", "motion": "bends MoO₄ groups"}, {"frequency_cm-1": 295, "symmetry": "Bg", "relative_intensity": null, "raman_active": true, "kinetic_energy": "O 86%", "motion": "bends MoO₄ groups"}, {"frequency_cm-1": 298, "symmetry": "Au (∥ b)", "relative_intensity": 9, "raman_active": false, "kinetic_energy": "O 90%", "motion": "bends MoO₄ groups"}, {"frequency_cm-1": 302, "symmetry": "Ag", "relative_intensity": null, "raman_active": true, "kinetic_energy": "O 81%, Mo 18%", "motion": "bends MoO₄ groups"}, {"frequency_cm-1": 305, "symmetry": "Au (∥ b)", "relative_intensity": 1, "raman_active": false, "kinetic_energy": "O 69%, Mo 27%"}, {"frequency_cm-1": 308, "symmetry": "Au (∥ b)", "relative_intensity": 0, "raman_active": false, "kinetic_energy": "O 80%, Mo 20%", "motion": "bends MoO₄ groups"}, {"frequency_cm-1": 310, "symmetry": "Ag", "relative_intensity": null, "raman_active": true, "kinetic_energy": "O 81%, Mo 19%", "motion": "bends MoO₄ groups"}, {"frequency_cm-1": 311, "symmetry": "Bu (⊥ b)", "relative_intensity": 11, "raman_active": false, "kinetic_energy": "O 84%, Mo 16%", "motion": "bends MoO₄ groups"}, {"frequency_cm-1": 315, "symmetry": "Bg", "relative_intensity": null, "raman_active": true, "kinetic_energy": "O 91%", "motion": "bends MoO₄ groups"}, {"frequency_cm-1": 320, "symmetry": "Au (∥ b)", "relative_intensity": 0, "raman_active": false, "kinetic_energy": "O 87%", "motion": "bends MoO₄ groups"}, {"frequency_cm-1": 321, "symmetry": "Bu (⊥ b)", "relative_intensity": 1, "raman_active": false, "kinetic_energy": "O 88%", "motion": "bends MoO₄ groups"}, {"frequency_cm-1": 321, "symmetry": "Ag", "relative_intensity": null, "raman_active": true, "kinetic_energy": "O 92%", "motion": "bends MoO₄ groups"}, {"frequency_cm-1": 323, "symmetry": "Bu (⊥ b)", "relative_intensity": 5, "raman_active": false, "kinetic_energy": "O 92%", "motion": "bends MoO₄ groups"}, {"frequency_cm-1": 325, "symmetry": "Bg", "relative_intensity": null, "raman_active": true, "kinetic_energy": "O 78%, Mo 20%", "motion": "bends MoO₄ groups"}, {"frequency_cm-1": 331, "symmetry": "Bg", "relative_intensity": null, "raman_active": true, "kinetic_energy": "O 92%", "motion": "bends MoO₄ groups"}, {"frequency_cm-1": 334, "symmetry": "Au (∥ b)", "relative_intensity": 0, "raman_active": false, "kinetic_energy": "O 92%", "motion": "bends MoO₄ groups"}, {"frequency_cm-1": 341, "symmetry": "Bu (⊥ b)", "relative_intensity": 6, "raman_active": false, "kinetic_energy": "O 85%", "motion": "bends MoO₄ groups"}, {"frequency_cm-1": 343, "symmetry": "Ag", "relative_intensity": null, "raman_active": true, "kinetic_energy": "O 78%, Mo 21%", "motion": "bends MoO₄ groups"}, {"frequency_cm-1": 347, "symmetry": "Bg", "relative_intensity": null, "raman_active": true, "kinetic_energy": "O 73%, Mo 26%", "motion": "bends MoO₄ groups"}, {"frequency_cm-1": 348, "symmetry": "Au (∥ b)", "relative_intensity": 0, "raman_active": false, "kinetic_energy": "O 82%, Mo 17%", "motion": "bends MoO₄ groups"}, {"frequency_cm-1": 354, "symmetry": "Bu (⊥ b)", "relative_intensity": 0, "raman_active": false, "kinetic_energy": "O 77%, Mo 23%", "motion": "bends MoO₄ groups"}, {"frequency_cm-1": 358, "symmetry": "Bg", "relative_intensity": null, "raman_active": true, "kinetic_energy": "O 83%, Mo 16%", "motion": "bends MoO₄ groups"}, {"frequency_cm-1": 360, "symmetry": "Ag", "relative_intensity": null, "raman_active": true, "kinetic_energy": "O 71%, Mo 27%", "motion": "bends MoO₄ groups"}, {"frequency_cm-1": 361, "symmetry": "Bu (⊥ b)", "relative_intensity": 4, "raman_active": false, "kinetic_energy": "O 87%", "motion": "bends MoO₄ groups"}, {"frequency_cm-1": 361, "symmetry": "Au (∥ b)", "relative_intensity": 3, "raman_active": false, "kinetic_energy": "O 89%", "motion": "bends MoO₄ groups"}, {"frequency_cm-1": 368, "symmetry": "Ag", "relative_intensity": null, "raman_active": true, "kinetic_energy": "O 87%", "motion": "bends MoO₄ groups"}, {"frequency_cm-1": 369, "symmetry": "Bg", "relative_intensity": null, "raman_active": true, "kinetic_energy": "O 82%, Mo 16%", "motion": "bends MoO₄ groups"}, {"frequency_cm-1": 369, "symmetry": "Bu (⊥ b)", "relative_intensity": 1, "raman_active": false, "kinetic_energy": "O 86%", "motion": "bends MoO₄ groups"}, {"frequency_cm-1": 370, "symmetry": "Bg", "relative_intensity": null, "raman_active": true, "kinetic_energy": "O 88%", "motion": "bends MoO₄ groups"}, {"frequency_cm-1": 373, "symmetry": "Ag", "relative_intensity": null, "raman_active": true, "kinetic_energy": "O 90%", "motion": "bends MoO₄ groups"}, {"frequency_cm-1": 378, "symmetry": "Ag", "relative_intensity": null, "raman_active": true, "kinetic_energy": "O 95%", "motion": "bends MoO₄ groups"}, {"frequency_cm-1": 380, "symmetry": "Au (∥ b)", "relative_intensity": 2, "raman_active": false, "kinetic_energy": "O 85%, Mo 15%", "motion": "bends MoO₄ groups"}, {"frequency_cm-1": 382, "symmetry": "Bg", "relative_intensity": null, "raman_active": true, "kinetic_energy": "O 93%", "motion": "bends MoO₄ groups"}, {"frequency_cm-1": 383, "symmetry": "Au (∥ b)", "relative_intensity": 0, "raman_active": false, "kinetic_energy": "O 94%", "motion": "bends MoO₄ groups"}, {"frequency_cm-1": 387, "symmetry": "Bu (⊥ b)", "relative_intensity": 0, "raman_active": false, "kinetic_energy": "O 93%", "motion": "bends MoO₄ groups"}, {"frequency_cm-1": 389, "symmetry": "Bu (⊥ b)", "relative_intensity": 0, "raman_active": false, "kinetic_energy": "O 96%", "motion": "bends MoO₄ groups"}, {"frequency_cm-1": 389, "symmetry": "Bg", "relative_intensity": null, "raman_active": true, "kinetic_energy": "O 93%", "motion": "bends MoO₄ groups"}, {"frequency_cm-1": 390, "symmetry": "Ag", "relative_intensity": null, "raman_active": true, "kinetic_energy": "O 86%", "motion": "bends MoO₄ groups"}, {"frequency_cm-1": 390, "symmetry": "Au (∥ b)", "relative_intensity": 0, "raman_active": false, "kinetic_energy": "O 92%", "motion": "bends MoO₄ groups"}, {"frequency_cm-1": 396, "symmetry": "Au (∥ b)", "relative_intensity": 4, "raman_active": false, "kinetic_energy": "O 95%", "motion": "bends MoO₄ groups"}, {"frequency_cm-1": 396, "symmetry": "Ag", "relative_intensity": null, "raman_active": true, "kinetic_energy": "O 95%", "motion": "bends MoO₄ groups"}, {"frequency_cm-1": 402, "symmetry": "Bu (⊥ b)", "relative_intensity": 1, "raman_active": false, "kinetic_energy": "O 96%", "motion": "bends MoO₄ groups"}, {"frequency_cm-1": 403, "symmetry": "Bg", "relative_intensity": null, "raman_active": true, "kinetic_energy": "O 89%", "motion": "bends MoO₄ groups"}, {"frequency_cm-1": 405, "symmetry": "Au (∥ b)", "relative_intensity": 3, "raman_active": false, "kinetic_energy": "O 96%", "motion": "bends MoO₄ groups"}, {"frequency_cm-1": 410, "symmetry": "Ag", "relative_intensity": null, "raman_active": true, "kinetic_energy": "O 96%", "motion": "bends MoO₄ groups"}, {"frequency_cm-1": 411, "symmetry": "Bu (⊥ b)", "relative_intensity": 2, "raman_active": false, "kinetic_energy": "O 96%", "motion": "bends MoO₄ groups"}, {"frequency_cm-1": 411, "symmetry": "Au (∥ b)", "relative_intensity": 18, "raman_active": false, "kinetic_energy": "O 91%", "motion": "bends MoO₄ groups"}, {"frequency_cm-1": 412, "symmetry": "Bg", "relative_intensity": null, "raman_active": true, "kinetic_energy": "O 97%", "motion": "bends MoO₄ groups"}, {"frequency_cm-1": 437, "symmetry": "Bu (⊥ b)", "relative_intensity": 3, "raman_active": false, "kinetic_energy": "O 91%", "motion": "bends MoO₄ groups"}, {"frequency_cm-1": 445, "symmetry": "Bu (⊥ b)", "relative_intensity": 39, "raman_active": false, "kinetic_energy": "O 85%", "motion": "bends MoO₄ groups"}, {"frequency_cm-1": 452, "symmetry": "Ag", "relative_intensity": null, "raman_active": true, "kinetic_energy": "O 83%, Mo 15%", "motion": "bends MoO₄ groups"}, {"frequency_cm-1": 458, "symmetry": "Au (∥ b)", "relative_intensity": 1, "raman_active": false, "kinetic_energy": "O 85%", "motion": "bends MoO₄ groups"}, {"frequency_cm-1": 458, "symmetry": "Bg", "relative_intensity": null, "raman_active": true, "kinetic_energy": "O 88%", "motion": "bends MoO₄ groups"}, {"frequency_cm-1": 489, "symmetry": "Bg", "relative_intensity": null, "raman_active": true, "kinetic_energy": "O 98%", "motion": "bends MoO₄ groups"}, {"frequency_cm-1": 489, "symmetry": "Au (∥ b)", "relative_intensity": 0, "raman_active": false, "kinetic_energy": "O 98%", "motion": "bends MoO₄ groups"}, {"frequency_cm-1": 490, "symmetry": "Ag", "relative_intensity": null, "raman_active": true, "kinetic_energy": "O 98%", "motion": "bends MoO₄ groups"}, {"frequency_cm-1": 492, "symmetry": "Bu (⊥ b)", "relative_intensity": 2, "raman_active": false, "kinetic_energy": "O 99%", "motion": "bends MoO₄ groups"}, {"frequency_cm-1": 503, "symmetry": "Bg", "relative_intensity": null, "raman_active": true, "kinetic_energy": "O 95%", "motion": "bends MoO₄ groups"}, {"frequency_cm-1": 504, "symmetry": "Ag", "relative_intensity": null, "raman_active": true, "kinetic_energy": "O 96%", "motion": "bends MoO₄ groups"}, {"frequency_cm-1": 544, "symmetry": "Bu (⊥ b)", "relative_intensity": 100, "raman_active": false, "kinetic_energy": "O 78%, Mo 22%", "motion": "stretches Mo–O antisymmetrically"}, {"frequency_cm-1": 551, "symmetry": "Ag", "relative_intensity": null, "raman_active": true, "kinetic_energy": "O 78%, Mo 21%", "motion": "stretches Mo–O antisymmetrically"}, {"frequency_cm-1": 554, "symmetry": "Au (∥ b)", "relative_intensity": 6, "raman_active": false, "kinetic_energy": "O 79%, Mo 20%", "motion": "stretches Mo–O antisymmetrically"}, {"frequency_cm-1": 557, "symmetry": "Bg", "relative_intensity": null, "raman_active": true, "kinetic_energy": "O 80%, Mo 19%", "motion": "stretches Mo–O antisymmetrically"}, {"frequency_cm-1": 644, "symmetry": "Au (∥ b)", "relative_intensity": 2, "raman_active": false, "kinetic_energy": "O 79%, Mo 21%", "motion": "stretches Mo–O antisymmetrically"}, {"frequency_cm-1": 644, "symmetry": "Bu (⊥ b)", "relative_intensity": 91, "raman_active": false, "kinetic_energy": "O 80%, Mo 20%", "motion": "stretches Mo–O antisymmetrically"}, {"frequency_cm-1": 652, "symmetry": "Ag", "relative_intensity": null, "raman_active": true, "kinetic_energy": "O 88%", "motion": "stretches Mo–O antisymmetrically"}, {"frequency_cm-1": 654, "symmetry": "Bg", "relative_intensity": null, "raman_active": true, "kinetic_energy": "O 88%", "motion": "stretches Mo–O antisymmetrically"}, {"frequency_cm-1": 655, "symmetry": "Bu (⊥ b)", "relative_intensity": 21, "raman_active": false, "kinetic_energy": "O 86%", "motion": "stretches Mo–O antisymmetrically"}, {"frequency_cm-1": 657, "symmetry": "Au (∥ b)", "relative_intensity": 3, "raman_active": false, "kinetic_energy": "O 89%", "motion": "stretches Mo–O antisymmetrically"}, {"frequency_cm-1": 668, "symmetry": "Ag", "relative_intensity": null, "raman_active": true, "kinetic_energy": "O 86%", "motion": "stretches Mo–O antisymmetrically"}, {"frequency_cm-1": 672, "symmetry": "Bg", "relative_intensity": null, "raman_active": true, "kinetic_energy": "O 88%", "motion": "stretches Mo–O antisymmetrically"}, {"frequency_cm-1": 676, "symmetry": "Ag", "relative_intensity": null, "raman_active": true, "kinetic_energy": "O 87%", "motion": "stretches Mo–O antisymmetrically"}, {"frequency_cm-1": 685, "symmetry": "Bg", "relative_intensity": null, "raman_active": true, "kinetic_energy": "O 88%", "motion": "stretches Mo–O antisymmetrically"}, {"frequency_cm-1": 699, "symmetry": "Ag", "relative_intensity": null, "raman_active": true, "kinetic_energy": "O 90%", "motion": "stretches Mo–O antisymmetrically"}, {"frequency_cm-1": 706, "symmetry": "Au (∥ b)", "relative_intensity": 32, "raman_active": false, "kinetic_energy": "O 89%", "motion": "stretches Mo–O antisymmetrically"}, {"frequency_cm-1": 712, "symmetry": "Bu (⊥ b)", "relative_intensity": 18, "raman_active": false, "kinetic_energy": "O 90%", "motion": "stretches Mo–O antisymmetrically"}, {"frequency_cm-1": 717, "symmetry": "Au (∥ b)", "relative_intensity": 1, "raman_active": false, "kinetic_energy": "O 90%", "motion": "stretches Mo–O"}, {"frequency_cm-1": 719, "symmetry": "Bu (⊥ b)", "relative_intensity": 3, "raman_active": false, "kinetic_energy": "O 90%", "motion": "stretches Mo–O antisymmetrically"}, {"frequency_cm-1": 724, "symmetry": "Bu (⊥ b)", "relative_intensity": 4, "raman_active": false, "kinetic_energy": "O 91%", "motion": "stretches Mo–O"}, {"frequency_cm-1": 731, "symmetry": "Ag", "relative_intensity": null, "raman_active": true, "kinetic_energy": "O 90%", "motion": "stretches Mo–O antisymmetrically"}, {"frequency_cm-1": 738, "symmetry": "Bg", "relative_intensity": null, "raman_active": true, "kinetic_energy": "O 92%", "motion": "stretches Mo–O"}, {"frequency_cm-1": 748, "symmetry": "Bg", "relative_intensity": null, "raman_active": true, "kinetic_energy": "O 92%", "motion": "stretches Mo–O"}, {"frequency_cm-1": 751, "symmetry": "Au (∥ b)", "relative_intensity": 11, "raman_active": false, "kinetic_energy": "O 91%", "motion": "stretches Mo–O"}, {"frequency_cm-1": 809, "symmetry": "Ag", "relative_intensity": null, "raman_active": true, "kinetic_energy": "O 86%", "motion": "stretches Mo–O"}, {"frequency_cm-1": 809, "symmetry": "Bg", "relative_intensity": null, "raman_active": true, "kinetic_energy": "O 84%, Mo 16%", "motion": "stretches Mo–O antisymmetrically"}, {"frequency_cm-1": 816, "symmetry": "Bu (⊥ b)", "relative_intensity": 25, "raman_active": false, "kinetic_energy": "O 86%", "motion": "stretches Mo–O antisymmetrically"}, {"frequency_cm-1": 832, "symmetry": "Au (∥ b)", "relative_intensity": 0, "raman_active": false, "kinetic_energy": "O 84%, Mo 16%", "motion": "stretches Mo–O antisymmetrically"}, {"frequency_cm-1": 837, "symmetry": "Ag", "relative_intensity": null, "raman_active": true, "kinetic_energy": "O 84%, Mo 16%", "motion": "stretches Mo–O antisymmetrically"}, {"frequency_cm-1": 837, "symmetry": "Bu (⊥ b)", "relative_intensity": 25, "raman_active": false, "kinetic_energy": "O 84%, Mo 16%", "motion": "stretches Mo–O antisymmetrically"}, {"frequency_cm-1": 846, "symmetry": "Au (∥ b)", "relative_intensity": 4, "raman_active": false, "kinetic_energy": "O 87%", "motion": "stretches Mo–O"}, {"frequency_cm-1": 858, "symmetry": "Au (∥ b)", "relative_intensity": 3, "raman_active": false, "kinetic_energy": "O 84%, Mo 16%", "motion": "stretches Mo–O antisymmetrically"}, {"frequency_cm-1": 859, "symmetry": "Bg", "relative_intensity": null, "raman_active": true, "kinetic_energy": "O 83%, Mo 17%", "motion": "stretches Mo–O antisymmetrically"}, {"frequency_cm-1": 861, "symmetry": "Bu (⊥ b)", "relative_intensity": 12, "raman_active": false, "kinetic_energy": "O 84%, Mo 16%", "motion": "stretches Mo–O antisymmetrically"}, {"frequency_cm-1": 865, "symmetry": "Ag", "relative_intensity": null, "raman_active": true, "kinetic_energy": "O 85%", "motion": "stretches Mo–O"}, {"frequency_cm-1": 881, "symmetry": "Bg", "relative_intensity": null, "raman_active": true, "kinetic_energy": "O 86%", "motion": "stretches Mo–O"}, {"frequency_cm-1": 907, "symmetry": "Bu (⊥ b)", "relative_intensity": 2, "raman_active": false, "kinetic_energy": "O 93%", "motion": "stretches Mo–O"}, {"frequency_cm-1": 908, "symmetry": "Au (∥ b)", "relative_intensity": 22, "raman_active": false, "kinetic_energy": "O 92%", "motion": "stretches Mo–O"}, {"frequency_cm-1": 913, "symmetry": "Ag", "relative_intensity": null, "raman_active": true, "kinetic_energy": "O 93%", "motion": "stretches Mo–O"}, {"frequency_cm-1": 925, "symmetry": "Bg", "relative_intensity": null, "raman_active": true, "kinetic_energy": "O 90%", "motion": "stretches Mo–O"}, {"frequency_cm-1": 935, "symmetry": "Ag", "relative_intensity": null, "raman_active": true, "kinetic_energy": "O 89%", "motion": "stretches Mo–O"}, {"frequency_cm-1": 938, "symmetry": "Au (∥ b)", "relative_intensity": 5, "raman_active": false, "kinetic_energy": "O 89%", "motion": "stretches Mo–O"}, {"frequency_cm-1": 944, "symmetry": "Bg", "relative_intensity": null, "raman_active": true, "kinetic_energy": "O 89%", "motion": "stretches Mo–O"}, {"frequency_cm-1": 949, "symmetry": "Bu (⊥ b)", "relative_intensity": 3, "raman_active": false, "kinetic_energy": "O 89%", "motion": "stretches Mo–O"}, {"frequency_cm-1": 973, "symmetry": "Au (∥ b)", "relative_intensity": 3, "raman_active": false, "kinetic_energy": "O 88%", "motion": "stretches Mo–O"}, {"frequency_cm-1": 978, "symmetry": "Bu (⊥ b)", "relative_intensity": 2, "raman_active": false, "kinetic_energy": "O 88%", "motion": "stretches Mo–O"}, {"frequency_cm-1": 982, "symmetry": "Ag", "relative_intensity": null, "raman_active": true, "kinetic_energy": "O 87%", "motion": "stretches Mo–O"}, {"frequency_cm-1": 983, "symmetry": "Bg", "relative_intensity": null, "raman_active": true, "kinetic_energy": "O 87%", "motion": "stretches Mo–O"}]}, "structure": {"cell": {"a": 7.709, "b": 11.463, "c": 11.951, "beta": 114.61}, "sites": [["Bi", "4e", 0.09, 0.1294, 0.4181], ["Bi", "4e", 0.2634, 0.6329, 0.7562], ["Mo", "4e", 0.0435, 0.6139, 0.4191], ["Mo", "4e", 0.2601, 0.1321, 0.8006], ["Mo", "4e", 0.4241, 0.6501, 0.1073], ["O", "4e", 0.0444, 0.2087, 0.8007], ["O", "4e", 0.0606, 0.0542, 0.2394], ["O", "4e", 0.1276, 0.2108, 0.0783], ["O", "4e", 0.1345, 0.5493, 0.5777], ["O", "4e", 0.1564, 0.0584, 0.6603], ["O", "4e", 0.2219, 0.6962, 0.1489], ["O", "4e", 0.2319, 0.7043, 0.4328], ["O", "4e", 0.2962, 0.5606, 0.9791], ["O", "4e", 0.3035, 0.0289, 0.9111], ["O", "4e", 0.3754, 0.2069, 0.4284], ["O", "4e", 0.4568, 0.0503, 0.2799], ["O", "4e", 0.4881, 0.185, 0.7973]], "relaxed_in": "r²SCAN", "starting_structure": "a calculated one from the Materials Project"}, "ground_state": {"method": "r²SCAN", "program": "dft", "energy_above_hull_meV_per_atom": 0, "magnetic_order": "none"}, "notes_on_the_results": {"notes": ["The second strongest line, at 644 cm⁻¹, is 91% as strong as the strongest, so a small error could make them change places.", "The Born charges, as means over directions and each element's atoms, are 5.35 for Bi, 5.44 for Mo and −2.25 for O. A line's dipole needn't follow from the mean Born charges, since their principal values run from 3.95 to 7.60 for Mo and from −5.31 to −0.47 for O.", "The remaining notes are on the crystal's structure and ground state.", "The ground state's band edges weren't searched for again with spin–orbit coupling, so its gap with that may be too wide.", "Without spin–orbit coupling, a wide gap in r²SCAN of an oxide of Bi is typically within about 10% of the measured edge of absorption."]}, "run_times": {"this_property": ["r²SCAN DFPT Γ-point phonons, permittivity and Born charges with their ground state (68 atoms, 20 k-points, further k-points of its own for the field's response): 13 min on 16 vCPUs (AMD EPYC)."]}}